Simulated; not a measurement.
{"material": "amorphous Si₇₄B₂₆ oxide", "family": "silicate glasses and oxynitrides", "design": {"base": "Si", "second": "B", "second_percent": 26, "third": null, "third_percent": 0, "fourth": null, "fourth_percent": 0, "nitrogen": 0}, "nominal_atomic_percent": {"B": 9.06, "O": 65.16, "Si": 25.78}, "method": "One cell of this glass, which learned potentials quenched from the melt and DFT then relaxed. One cell's values scatter about the glass's. Springs kept the hot anions from pairing. So fast a quench leaves more disorder than a real glass has, and the composition may really crystallise or unmix. VASP then calculated the cells in r²SCAN+rVV10 at one k-point, without spin. A cell counts as relaxed if no force is over 0.15 eV/Å. A learned potential proposes how the ions follow a strain or a field, and directions in which it slides are pinned. That can leave one cell's modulus a fifth too high. The moduli are Voigt's averages, an upper bound. Neighbours are counted within 1.32 times the cation's usual distance to its three nearest anions, and their means are over the cations. The mean bond length averages each kind of bond's median. The formation energy is from the elements' crystals and molecules, whose runs had their own cutoff and k-meshes, with no correction. The electrons' responses are plain r²SCAN's. The spectrum is of independent electrons on a finer mesh, with the empty bands raised by HSE06's shift. Tauc's line is fitted where α is 30,000 to 200,000 per cm, and no gap is given where it ends well below the cells' lowest transitions. The index is at 633 nm, from ε∞ in a finite field, with that spectrum's dispersion.", "check_against_measurements": {"summary": "Against measurements on dense films and bulk glasses of oxides and oxynitrides, this method's mean error, and its root-mean-square error in a change, were: density 1% low and 5% (45 cases); Young's modulus 18% low and 21% (29 cases); index 1% high and 3% (34 cases); dielectric constant κ 3% low and 37% (76 cases); Tauc gap 13% low and 23% (31 cases, and 1 with no value). Over amorphous materials of all sorts, they were 1% high and 2% for 50 bond lengths, and 1% high and 13% for 53 coordination numbers. No formation energy or thermal conductivity was compared.", "properties": {"density": {"bar": "met", "least_change_taken_as_resolved": "12%"}, "Young's modulus": {"bar": "missed, with an error in a change of 21% (23% among films), against a bar of 11% and 64% for predicting no change", "least_change_taken_as_resolved": "26%"}, "refractive index": {"bar": "missed, with an error in a change of 4.1% among films, against a bar of 3.5% and 19% for predicting no change", "least_change_taken_as_resolved": "7%"}, "dielectric constant κ": {"bar": "missed, with an error in a change of 37% (45% among films), against a bar of 15% and 90% for predicting no change", "least_change_taken_as_resolved": "45%"}, "Tauc gap": {"bar": "missed, with an error in a change of 23%, against a bar of 9% and 39% for predicting no change", "least_change_taken_as_resolved": "26%"}, "mean bond length": {"bar": "missed, with an error in a change of 2.7% among films, against a bar of 2% and 22% for predicting no change", "least_change_taken_as_resolved": "4%"}, "mean coordination number": {"bar": "missed, with an error in a change of 13% (15% among films), against a bar of 10% and 69% for predicting no change", "least_change_taken_as_resolved": "17%"}}}, "atoms_in_the_cell": {"B": 8, "O": 64, "Si": 26}, "density_g_per_cm3": 2.079, "youngs_modulus_gpa": 50.037, "mean_coordination": 3.765, "mean_bond_length_angstrom": 1.576, "formation_energy_ev_per_atom": -2.853, "bulk_modulus_gpa": 24.708, "shear_modulus_gpa": 21.522, "failures": [], "structure_from_the_learned_potential": {"cubic_cell_side_angstrom": 11.398, "positions_angstrom": {"B": [[10.675, 3.994, 5.744], [5.284, 1.24, 1.704], [3.61, 3.808, 6.697], [9.894, 10.715, 9.156], [0.103, 9.108, 2.076], [6.7, 9.433, 5.52], [1.637, 0.924, 3.256], [4.073, 1.485, 6.023]], "O": [[7.748, 2.534, 10.428], [10.562, 9.883, 10.004], [9.745, 7.567, 4.106], [7.156, 6.394, 7.237], [0.416, 0.459, 11.121], [5.153, 0.831, 5.538], [4.703, 6.088, 1.293], [0.591, 7.591, 5.353], [0.002, 3.794, 6.901], [10.234, 10.766, 5.38], [7.362, 8.251, 5.332], [3.373, 3.984, 1.608], [9.978, 10.418, 7.837], [3.489, 9.754, 7.565], [5.828, 3.843, 0.474], [9.505, 7.028, 6.495], [5.701, 0.967, 2.979], [11.224, 1.183, 7.092], [0.697, 0.689, 4.204], [9.254, 0.448, 9.636], [9.499, 10.664, 0.824], [3.975, 1.506, 1.368], [4.866, 5.715, 4.01], [3.455, 3.568, 8.038], [5.214, 2.573, 9.748], [5.573, 4.961, 8.609], [7.727, 9.249, 10.816], [7.959, 5.673, 4.791], [6.878, 5.358, 2.462], [1.115, 10.377, 6.723], [3.454, 5.064, 6.212], [5.924, 7.813, 2.78], [9.669, 1.027, 3.403], [0.545, 9.606, 0.886], [7.566, 1.593, 4.799], [3.991, 2.836, 5.833], [10.96, 9.982, 3.013], [6.802, 10.452, 4.593], [3.788, 4.7, 10.492], [0.739, 2.415, 9.191], [4.844, 7.463, 7.801], [10.764, 5.201, 5.094], [5.93, 9.626, 6.626], [8.478, 3.468, 3.217], [11.309, 7.741, 2.129], [1.863, 2.189, 2.83], [6.99, 10.04, 1.79], [4.393, 9.845, 2.563], [6.498, 7.152, 9.776], [10.319, 2.504, 11.032], [9.615, 2.771, 8.532], [6.18, 1.275, 0.657], [9.416, 5.748, 2.409], [5.341, 8.693, 0.318], [1.689, 2.596, 0.24], [8.811, 8.213, 1.614], [3.307, 7.533, 5.322], [3.049, 0.826, 6.638], [2.189, 5.98, 3.93], [9.89, 2.948, 5.296], [5.569, 9.536, 9.217], [3.184, 10.269, 4.973], [2.307, 11.271, 2.699], [2.058, 8.689, 3.292]], "Si": [[2.693, 10.64, 6.48], [9.187, 2.057, 9.929], [10.945, 10.54, 0.035], [6.017, 6.484, 8.365], [1.912, 7.527, 4.43], [6.251, 2.525, 11.015], [4.425, 4.67, 0.59], [11.114, 2.552, 7.916], [7.965, 6.865, 5.933], [2.72, 2.526, 1.494], [0.466, 2.034, 10.757], [8.916, 2.256, 4.186], [10.567, 6.818, 5.294], [10.703, 11.283, 3.933], [9.796, 7.31, 2.517], [4.48, 3.94, 9.222], [5.575, 6.252, 2.651], [6.275, 8.653, 10.38], [3.549, 5.954, 4.886], [5.647, 9.113, 1.862], [4.938, 9.089, 7.779], [6.321, 0.613, 4.446], [8.218, 5.057, 3.284], [3.025, 10.008, 3.394], [11.021, 11.023, 6.766], [8.287, 9.584, 0.913]]}}, "structure_relaxed_by_dft": {"cubic_cell_side_angstrom": 11.371, "positions_angstrom": {"B": [[10.664, 3.975, 5.715], [5.269, 1.247, 1.715], [3.588, 3.803, 6.674], [9.863, 10.686, 9.148], [0.136, 9.07, 2.082], [6.681, 9.396, 5.503], [1.618, 0.941, 3.261], [4.049, 1.473, 6.012]], "O": [[7.721, 2.539, 10.392], [10.553, 9.854, 9.985], [9.718, 7.547, 4.083], [7.134, 6.366, 7.218], [0.43, 0.464, 11.103], [5.138, 0.82, 5.547], [4.692, 6.103, 1.282], [0.594, 7.583, 5.315], [0.018, 3.775, 6.873], [10.182, 10.738, 5.366], [7.343, 8.215, 5.308], [3.37, 4.001, 1.635], [9.931, 10.393, 7.824], [3.471, 9.72, 7.546], [5.805, 3.845, 0.469], [9.487, 7.012, 6.476], [5.681, 0.975, 2.991], [11.211, 1.167, 7.079], [0.675, 0.69, 4.203], [9.225, 0.442, 9.637], [9.504, 10.64, 0.836], [3.963, 1.524, 1.38], [4.87, 5.696, 3.994], [3.434, 3.563, 8.016], [5.176, 2.556, 9.733], [5.559, 4.94, 8.606], [7.72, 9.251, 10.785], [7.944, 5.641, 4.775], [6.878, 5.373, 2.427], [1.09, 10.323, 6.694], [3.443, 5.062, 6.189], [5.909, 7.817, 2.796], [9.633, 1.009, 3.372], [0.573, 9.579, 0.895], [7.554, 1.577, 4.811], [3.955, 2.824, 5.809], [10.952, 9.937, 3.019], [6.774, 10.415, 4.575], [3.756, 4.691, 10.472], [0.748, 2.412, 9.174], [4.824, 7.435, 7.796], [10.749, 5.189, 5.072], [5.917, 9.587, 6.615], [8.43, 3.442, 3.2], [11.301, 7.699, 2.123], [1.855, 2.212, 2.852], [6.999, 10.031, 1.802], [4.388, 9.851, 2.551], [6.492, 7.139, 9.762], [10.295, 2.503, 11.013], [9.599, 2.756, 8.506], [6.168, 1.277, 0.665], [9.414, 5.712, 2.397], [5.344, 8.687, 0.329], [1.685, 2.605, 0.26], [8.8, 8.183, 1.593], [3.312, 7.527, 5.276], [3.02, 0.815, 6.628], [2.186, 5.962, 3.895], [9.877, 2.934, 5.262], [5.553, 9.522, 9.198], [3.16, 10.245, 4.954], [2.288, 11.265, 2.692], [2.052, 8.676, 3.248]], "Si": [[2.667, 10.602, 6.464], [9.162, 2.055, 9.909], [10.947, 10.512, 0.041], [6.004, 6.461, 8.355], [1.912, 7.513, 4.389], [6.229, 2.522, 10.988], [4.404, 4.679, 0.593], [11.1, 2.54, 7.896], [7.946, 6.837, 5.915], [2.712, 2.545, 1.513], [0.472, 2.039, 10.741], [8.891, 2.237, 4.168], [10.546, 6.801, 5.272], [10.664, 11.242, 3.919], [9.783, 7.278, 2.495], [4.451, 3.928, 9.206], [5.57, 6.255, 2.638], [6.269, 8.645, 10.358], [3.544, 5.939, 4.857], [5.65, 9.114, 1.87], [4.921, 9.063, 7.765], [6.302, 0.606, 4.451], [8.202, 5.035, 3.262], [3.014, 10.0, 3.372], [10.975, 10.985, 6.75], [8.285, 9.569, 0.912]]}}, "run_times": ["melt and quench on the learned potential PET-MAD-S 1.6 (with VASP's single points, to correct its pressure) (103 atoms): 7,369 s on 4 vCPUs (AMD EPYC).", "r²SCAN+rVV10 relaxation in VASP, 6 runs (98 to 103 atoms): 194 to 592 s each on 16 vCPUs (AMD EPYC, Intel Xeon).", "r²SCAN response to a field in VASP, 4 runs (98 to 103 atoms): 655 to 1,531 s each on 16 vCPUs (AMD EPYC, Intel Xeon).", "r²SCAN response to a field in VASP (again, by damped steps, as the Born charges had missed their sum rule), 2 runs (98 to 103 atoms): 1,503 to 2,003 s each on 16 vCPUs (AMD EPYC, Intel Xeon).", "r²SCAN+rVV10 force constants in VASP, 4 runs (98 to 103 atoms): 421 to 739 s each on 16 vCPUs (AMD EPYC, Intel Xeon).", "r²SCAN+rVV10 elastic constants in VASP, 6 runs (98 to 103 atoms): 562 to 1,104 s each on 16 vCPUs (AMD EPYC, Intel Xeon).", "HSE06 levels in VASP, 4 runs (98 to 103 atoms): 85 to 225 s each on 16 vCPUs (AMD EPYC).", "r²SCAN optical spectrum in VASP, 4 runs (98 to 103 atoms): 430 to 717 s each on 16 vCPUs (AMD EPYC, Intel Xeon).", "melt and quench on the learned potential PET-MAD-S 1.6, 5 runs (98 to 103 atoms): 2,999 to 7,199 s each on 4 vCPUs (AMD EPYC, Intel Xeon)."]}